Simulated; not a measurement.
{"formula": "TaNbSn4", "space_group": "I4/mcm", "property": "relaxed structure and formation energy", "method": {"name": "r²SCAN", "program": "dft", "known_error": "On alloys and other crystals with few anions or none in our tests, it missed measured formation enthalpies by 0.05 eV per atom and volumes by 1.5% on average. Its competing phases and elements may have used any of our builds. Put on one zero, their energies agreed within 0.13 meV per atom in nine of ten, but about one magnetic run in fifty ended in another state."}, "notes": ["A learned potential took the relaxation's first steps, and DFT finished it. No distortion of lower symmetry was looked for, except any that an order of spins or orbitals brings, so the crystal may be unstable against one.", "The values with spin–orbit coupling rest on a further run, with no atom moved and the spins started along c. All the others leave it out.", "The hull is built from a list of measured and predicted phases of these elements, in the same method. Most of those were relaxed by a learned potential and then loosely by DFT, which in a few left the potential's cell as it was.", "In our tests the cohesive energies of 22 transition metals missed by 0.4 eV per atom on average, and a compound carries its elements' errors in proportion.", "The states at the Fermi level are averaged over about 0.1 eV.", "The formation energy is relative to bcc Ta, bcc Nb and grey Sn.", "Our list of phases has no other structure of this formula, so none was compared.", "r²SCAN puts grey tin, the reference for Sn, about 0.1 eV per atom too far below white tin, the metal (against the real difference in Mehl et al., arXiv:2010.07168). So a metal's formation energy can be about 0.1 eV too high for each Sn atom, as our fit to measured intermetallics also finds, with a wide scatter. That changes its energy above the hull only where elemental Sn is a competing phase."], "caution": "Some of these results are doubtful; see the notes after them.", "values": {"formation_energy_eV_per_atom": 0.022, "energy_above_hull_meV_per_atom": 98, "cohesive_energy_eV_per_atom": 4.55, "band_gap_eV": 0.0, "states_at_fermi_level_per_eV_per_atom": 0.43, "unenhanced_sommerfeld_coefficient_mJ_per_K2_per_mol_of_atoms": 1.0, "density_g_per_cm3": 9.15, "volume_Å3_per_atom": 22.66, "magnetic_order": "ferromagnetic", "kind_of_order_is_decided_in_this_method": true, "net_moment_μB_per_formula_unit": 0.31, "formation_energy_with_spin_orbit_eV_per_atom": 0.02, "band_gap_with_spin_orbit_eV": 0.0, "states_at_fermi_level_with_spin_orbit_per_eV_per_atom": 0.43, "dimensions_of_bonding": 3, "is_polar": false, "nearest_neighbours_Å": {"Ta–Nb": 2.85, "Nb–Sn": 2.95}, "neighbours": {"Ta": "2 Nb at 2.85 Å and 8 Sn at 3.00 Å", "Nb": "2 Ta at 2.85 Å and 8 Sn at 2.95 Å", "Sn": "2 Nb at 2.95 Å, 5 Sn at 2.97 to 3.47 Å and 2 Ta at 3.00 Å"}, "lowest_mixture_of_other_formulas": [{"formula": "NbSn2", "space_group": "Fddd", "share_of_atoms": 0.5, "formation_energy_eV_per_atom": -0.114, "structure_is_from": "the Materials Project"}, {"formula": "Sn", "share_of_atoms": 0.295}, {"formula": "Ta13Sn3", "space_group": "Pmmm", "share_of_atoms": 0.205, "formation_energy_eV_per_atom": -0.091, "structure_is_from": "our own calculations"}], "energy_above_that_mixture_meV_per_atom": 98}, "structure": {"cell": {"a": 6.903, "c": 11.412}, "sites": [["Ta", "4c", 0, 0, 0], ["Nb", "4a", 0, 0, 0.25], ["Sn", "16l", 0.1549, 0.6549, 0.1301]], "relaxed_in": "r²SCAN", "before_relaxation": {"source": "a calculated one from the Alexandria database", "space_group": "I4/mcm", "cell": {"a": 6.928, "c": 11.47}, "sites": [["Ta", "4c", 0, 0, 0], ["Nb", "4a", 0, 0, 0.25], ["Sn", "16l", 0.1564, 0.6564, 0.1305]]}}, "notes_on_the_results": {"notes": ["DFT often gives a metal weak moments that the real one lacks, so this one's may not be real."]}, "run_times": {"relaxation_and_ground_state": ["The learned potential PET-MAD, first guess at the structure, which DFT may not use (12 atoms): 15 s on 4 vCPUs (AMD EPYC).", "r²SCAN single point, 5 runs (12 atoms): from 5 s (5×5×5 k-mesh, light settings) to 18 s (5×5×5 k-mesh, spin-polarised, light settings) on 4 vCPUs (AMD EPYC), summing to 57 s.", "r²SCAN single point, 10 runs (spin-polarised): from 11 s (24 atoms, 64 k-points, light settings) to 99 s (24 atoms, 256 k-points) on 16 vCPUs, summing to 5.1 min.", "r²SCAN relaxation, 3 runs (spin-polarised): from 19 s (12 atoms, 144 k-points, 5 steps) to 74 s (24 atoms, 256 k-points, 4 steps) on 16 vCPUs, summing to 1.9 min.", "r²SCAN single point with band energies (12 atoms, 8×8×8 k-mesh, bands at 90 k-points, spin-polarised): 28 s on 16 vCPUs (Intel Xeon).", "r²SCAN single point with density of states (12 atoms, 75 k-points, 600-point k-mesh for the density of states, spin-polarised): 15 s on 16 vCPUs (AMD EPYC).", "r²SCAN+SOC single point with density of states (12 atoms, 75 k-points, 600-point k-mesh for the density of states): 55 s on 16 vCPUs (Intel Xeon).", "Together these used 2.4 vCPU-hours."]}}